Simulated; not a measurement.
{"material": "amorphous Ni₅₀W₂₄Ta₁₄B₁₂", "nominal_atomic_percent": {"B": 12.0, "Ni": 50.0, "Ta": 14.0, "W": 24.0}, "how_its_cells_were_made": "The learned potential PET-MAD-S 1.6 cooled 6 melts of about 100 atoms (starting temperature 4400 to 4500 K) at 120 K/ps, with its pressure corrected to DFT's, to 45% of their starting temperature, and then to 300 K in a few ps. VASP, in r²SCAN at one k-point, without spin, then relaxed each glass's atoms and volume at 0 K. So fast a quench leaves more disorder than a real glass has, and the composition may really crystallise or unmix.", "cell": "Number 5 of 5. One cell's values scatter about the glass's.", "atoms_in_the_cell": {"B": 12, "Ni": 50, "Ta": 14, "W": 24}, "structure": {"method": "A learned potential's quench, relaxed in r²SCAN by VASP.", "cubic_cell_side_angstrom": 10.738, "positions_angstrom": {"B": [[8.19, 5.03, 10.46], [2.17, 1.66, 0.3], [8.6, 4.2, 6.37], [7.82, 7.77, 8.53], [3.4, 0.45, 0.87], [6.32, 1.59, 10.31], [2.32, 8.62, 4.31], [3.22, 7.74, 0.18], [3.09, 9.46, 0.78], [1.18, 3.18, 7.35], [10.65, 7.07, 10.6], [4.33, 3.27, 6.39]], "Ni": [[7.81, 4.64, 1.81], [4.31, 9.18, 9.92], [9.93, 1.68, 4.35], [10.06, 5.14, 7.34], [4.66, 6.8, 9.96], [10.49, 8.87, 1.14], [7.74, 1.67, 8.8], [6.29, 5.79, 0.48], [10.11, 2.71, 8.26], [7.11, 2.96, 3.71], [4.79, 5.63, 7.56], [0.4, 7.28, 8.11], [9.41, 0.27, 7.95], [4.22, 2.0, 10.43], [1.37, 1.16, 3.69], [8.61, 6.94, 0.63], [2.65, 0.2, 9.7], [1.9, 6.41, 4.09], [9.18, 8.65, 7.18], [0.58, 2.37, 1.39], [7.28, 1.91, 1.48], [4.09, 7.55, 3.69], [3.63, 1.06, 4.74], [2.01, 10.22, 5.6], [10.4, 5.93, 5.03], [1.44, 10.67, 1.3], [3.07, 3.91, 7.97], [2.77, 6.93, 8.6], [9.3, 3.03, 2.52], [6.77, 6.01, 8.97], [9.39, 10.41, 5.61], [7.92, 0.08, 10.62], [8.2, 9.19, 1.89], [6.73, 3.56, 10.38], [3.94, 5.25, 5.31], [5.76, 5.09, 3.55], [4.53, 4.48, 9.92], [3.15, 9.44, 7.87], [9.21, 6.26, 9.23], [4.71, 3.11, 4.34], [1.8, 6.35, 0.14], [4.74, 8.32, 1.44], [10.46, 3.57, 5.72], [3.18, 4.54, 3.2], [7.44, 9.81, 8.38], [0.76, 9.75, 7.72], [7.01, 9.69, 6.06], [8.03, 4.07, 8.32], [5.47, 1.22, 3.17], [1.67, 2.39, 9.21]], "Ta": [[1.89, 7.95, 2.13], [4.53, 9.74, 5.77], [5.96, 7.05, 5.3], [0.81, 4.83, 9.22], [5.51, 8.06, 7.88], [0.06, 0.65, 9.93], [10.72, 9.81, 3.54], [2.29, 2.96, 5.24], [0.71, 4.17, 3.28], [9.91, 6.89, 2.73], [1.66, 5.43, 6.54], [6.85, 6.99, 2.52], [0.44, 8.11, 5.69], [6.71, 8.45, 10.53]], "W": [[3.12, 2.12, 2.33], [5.38, 0.29, 8.55], [0.46, 1.19, 6.5], [5.93, 1.45, 5.76], [6.05, 9.37, 3.52], [6.39, 4.25, 6.01], [8.09, 6.47, 6.74], [8.29, 5.1, 4.28], [3.97, 5.93, 1.54], [5.57, 2.92, 8.25], [7.88, 0.48, 3.73], [5.27, 3.53, 1.7], [3.32, 1.37, 7.4], [3.14, 7.57, 6.2], [9.09, 2.88, 10.64], [5.59, 0.03, 1.02], [9.58, 0.64, 1.65], [2.52, 3.94, 0.52], [9.49, 8.89, 9.65], [8.34, 2.0, 6.35], [1.45, 8.72, 9.95], [8.45, 8.26, 4.54], [3.44, 10.09, 2.99], [10.38, 4.91, 0.86]]}}, "density": {"method": "The volume that VASP's r²SCAN gave after the learned potential's quench.", "known_error": "Against 31 measured amorphous metals it was 3% high on average, and its root-mean-square error in a change was 9%.", "g_per_cm3": 13.4}, "resistivity": {"method": "Calculated by the Kubo–Greenwood formula, in r²SCAN without spin, by our plane-wave PAW DFT code, at 500 eV on a shifted 3×3×3 mesh. The formula's delta function is broadened to a half-width of 0.1 eV at 1/e of its height. The conductivity is averaged over the axes. The structure is VASP's relaxed one, with no thermal motion, so the temperature enters only by the Fermi function. Spin–orbit coupling, localisation beyond the cell, and a real sample's impurities, voids and surfaces are left out.", "known_error": "It narrowly missed our bar on 93 measured amorphous metals with under 40% of Mn, Fe and Co. It was about 10% low on average, and the root-mean-square error of the logarithm was 26% (32% among films), against 53% for one constant. By a split made afterwards, the 71 that are based on transition metals give 21% against 28%, with 83% of clearly different pairs in the right order, where our bar is 85%. All ten that measure over 300 µΩ cm came out at 0.4 to 0.7 of that. Only one of the 93 held nitrogen, and none was a boride or phosphide of an early transition metal.", "at_300_k_microohm_cm": 162.0, "at_other_broadenings_microohm_cm": {"0.05 eV": 154.0, "0.2 eV": 153.0, "0.4 eV": 144.0}, "notes_on_the_results": {"cautions": ["Among the checked alloys that were calculated at 100 to 200 µΩ cm, one constant did as well as this method (22%), so a small difference from another such alloy may not be real."]}}, "density_of_states": {"method": "Our sums over the same levels, in r²SCAN without spin, by our plane-wave PAW DFT code, each broadened by exp(−x²/s²) with s = 0.15 eV, and counting both spins.", "known_error": "It wasn't checked against measurements. A measured Sommerfeld coefficient is larger than the bare one, by the electrons' coupling to vibrations and spins.", "at_the_fermi_level_per_ev_and_atom": 0.71}, "run_times": ["r²SCAN ground state and Kubo–Greenwood sums in our DFT code (100 atoms): 235 s on 16 vCPUs (AMD EPYC)."]}